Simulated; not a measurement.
{"material": "amorphous NbTbO₄ on GaN", "family": "amorphous insulators on GaN and silicon carbide", "design": {"channel": "GaN", "host": "Nb", "guest": "Tb", "share": 0.5, "nitrogen": 0}, "what": "one cell of amorphous NbTbO₄", "formula": "Nb16Tb16O64", "method": "Quenched from the melt with the learned potential PET-MAD, which also gave the vibrations, and relaxed with its cell in r²SCAN (our DFT code). The gap with vibrations is from one snapshot, so its difference from the gap at rest is noisy. A gap is at Γ. It passes over one filled level for every 20 anions, and up to as many empty ones that are spread over fewer than ten atoms. The number of empty levels that are passed over is 0 in r²SCAN, 0 in HSE06, and in dielectric-dependent PBE0 0 at rest and 2 in the snapshot. So those four gaps may not all end on the same level. With no empty level passed over in each, and the same filled ones, the gaps would be 3.68, 4.73, 5.45 and 5.12 eV. Our DFT code is version 0.2.0, and VASP is version 6.6.1, in our patched build r10. PET-MAD gives forces in two ways, as the gradient of its energy and by a quicker direct prediction, which needn't agree with it. This cell was quenched with the gradient, and the glasses in the method's own check against measurements with the direct forces. The optical permittivity is from r²SCAN in VASP.", "check_against_measurements": {"summary": "Barriers for holes were compared with 18 photoemission values from three groups, mostly of simple oxides on GaN. A change of insulator within one group's values was 0.63 eV off, against 1.03 eV for predicting no change, but among the metal oxides alone it was hardly better than predicting no change. Barriers for electrons failed the same check (1.6 eV off, no better than no change), and oxynitrides, the interface's own dipole and the other properties are unchecked.", "properties": {"barrier for holes": {"bar": "missed, with an error in a change of 0.63 eV, where 0.5 was allowed and predicting no change gives 1.03", "least_change_taken_as_resolved": "0.65 eV"}}, "failed": {"barrier for electrons": "an error in a change of 1.63 eV, against a bar of 0.50 and 1.60 for predicting no change"}}, "known_limit": "Against 12 measured cases on GaN and SiC, ten of this method's conduction edges were within about 0.8 eV, as often high as low. MgO's was about 3 eV too low, and that of an oxide of Al and Ti 1.5 eV too high. So a change in the barrier for electrons between insulators was no better than predicting none. Where our DFT code holds a lanthanide's 4f shell in the core, it uses pslibrary's PAW files with an added f projector. That projector was set by agreement with VASP, so a repeat in VASP isn't wholly independent.", "caveats": ["The learned potential treated Tb as Y. DFT has Tb with its 4f shell in the core, so the edges leave out any 4f levels.", "By our own rule, a cell is partly crystallised if its cations' strongest Bragg peak is over half a perfect crystal's. Glassy ones have 0.15 to 0.4 of it, and some lie between.", "The hybrid's gaps of these glasses can miss those of real films by about 2 eV either way. Silica's is 9.9 eV against a measured 8.9 (Afanas'ev and Stesmans, 2000), and MgO's barriers on GaN are 2.3 eV for holes and 0.1 for electrons, against a measured 1.2 and 2.8 (Supardan and colleagues, 2019)."], "quench_ps": 13.8, "partly_crystallised": false, "density_g_cm3": 6.329, "optical_permittivity_zz": 4.092, "gap_ev": {"r2scan": 3.68, "hse06": 4.735, "dielectric_dependent_pbe0": 5.45, "dielectric_dependent_pbe0_with_vibrations": 5.356}, "cations": {"Nb": {"anions_around": 5.875, "median_bond_angstrom": 1.981}, "Tb": {"anions_around": 7.562, "median_bond_angstrom": 2.328}}, "largest_force_left_ev_angstrom": 0.041, "structure_from_learned_potential": {"lattice_angstrom": [[11.08, 0.0, 0.0], [0.0, 11.08, 0.0], [0.0, 0.0, 11.08]], "sites_fractional": [["O", 0.7863, 0.3865, 0.4379], ["Nb", 0.6966, 0.7924, 0.6753], ["O", 0.1123, 0.7576, 0.7012], ["O", 0.3466, 0.3003, 0.6478], ["Tb", 0.086, 0.549, 0.0584], ["O", 0.949, 0.246, 0.5816], ["O", 0.1337, 0.5619, 0.8266], ["Tb", 0.2928, 0.4314, 0.3675], ["O", 0.8556, 0.9282, 0.1929], ["O", 0.1716, 0.7308, 0.984], ["O", 0.5038, 0.3883, 0.9516], ["O", 0.4467, 0.1822, 0.1084], ["O", 0.5398, 0.248, 0.4487], ["O", 0.9708, 0.3829, 0.9844], ["Nb", 0.6515, 0.7581, 0.3421], ["Nb", 0.9539, 0.9049, 0.347], ["O", 0.2958, 0.8612, 0.7892], ["O", 0.7219, 0.181, 0.3129], ["Tb", 0.9195, 0.3575, 0.7776], ["O", 0.3967, 0.622, 0.8976], ["O", 0.2665, 0.0489, 0.3616], ["O", 0.4791, 0.0166, 0.5108], ["Tb", 0.9402, 0.7175, 0.8123], ["Tb", 0.4652, 0.9686, 0.7041], ["Nb", 0.5023, 0.3356, 0.601], ["O", 0.1105, 0.2869, 0.7941], ["O", 0.9037, 0.527, 0.1816], ["O", 0.6547, 0.7898, 0.1852], ["O", 0.6911, 0.9237, 0.4182], ["O", 0.6681, 0.9605, 0.7034], ["O", 0.2727, 0.8097, 0.2903], ["O", 0.9648, 0.1194, 0.0417], ["Tb", 0.4472, 0.6416, 0.5567], ["Nb", 0.8463, 0.0084, 0.0425], ["O", 0.202, 0.2472, 0.1733], ["Tb", 0.5959, 0.5574, 0.8735], ["O", 0.7491, 0.4113, 0.8781], ["O", 0.7005, 0.0754, 0.0139], ["Tb", 0.6138, 0.3875, 0.309], ["Tb", 0.8412, 0.5795, 0.4604], ["O", 0.6873, 0.6895, 0.5368], ["O", 0.7373, 0.1378, 0.5346], ["O", 0.4251, 0.4045, 0.2176], ["O", 0.3779, 0.9229, 0.0815], ["Tb", 0.1872, 0.8842, 0.1116], ["O", 0.3142, 0.2359, 0.9291], ["O", 0.2027, 0.0437, 0.9943], ["O", 0.2926, 0.6035, 0.685], ["Tb", 0.8386, 0.7226, 0.125], ["Nb", 0.1185, 0.5801, 0.6118], ["Tb", 0.1578, 0.206, 0.6186], ["O", 0.3087, 0.8563, 0.5353], ["O", 0.4875, 0.7725, 0.3965], ["Tb", 0.854, 0.045, 0.6639], ["O", 0.9799, 0.2284, 0.3182], ["Nb", 0.2629, 0.6987, 0.8408], ["Tb", 0.2746, 0.4147, 0.8013], ["O", 0.489, 0.0639, 0.8744], ["Nb", 0.3876, 0.3411, 0.0605], ["O", 0.2444, 0.4294, 0.0115], ["Nb", 0.6186, 0.0774, 0.4046], ["Nb", 0.1886, 0.9109, 0.6433], ["O", 0.2583, 0.6118, 0.4632], ["O", 0.0776, 0.8357, 0.4421], ["Tb", 0.6549, 0.2213, 0.8896], ["Nb", 0.1373, 0.1619, 0.2978], ["O", 0.9179, 0.032, 0.4416], ["Nb", 0.154, 0.6933, 0.3377], ["Nb", 0.8125, 0.4535, 0.0545], ["Nb", 0.8525, 0.2298, 0.4384], ["O", 0.1842, 0.5519, 0.244], ["O", 0.1967, 0.2616, 0.4248], ["O", 0.9467, 0.5564, 0.6635], ["O", 0.8835, 0.8699, 0.9506], ["Nb", 0.3783, 0.0673, 0.0001], ["O", 0.519, 0.7738, 0.6927], ["O", 0.846, 0.7558, 0.351], ["Tb", 0.1145, 0.2291, 0.9836], ["O", 0.8644, 0.8383, 0.665], ["O", 0.2803, 0.0537, 0.6702], ["O", 0.0753, 0.0011, 0.248], ["O", 0.0466, 0.7516, 0.2088], ["Nb", 0.3848, 0.9328, 0.3828], ["O", 0.8334, 0.1815, 0.8057], ["O", 0.7336, 0.688, 0.8026], ["O", 0.7016, 0.5846, 0.0431], ["O", 0.6756, 0.5849, 0.3308], ["O", 0.5879, 0.2408, 0.7042], ["O", 0.1536, 0.4225, 0.6062], ["O", 0.4666, 0.4646, 0.4585], ["O", 0.5052, 0.0092, 0.2888], ["O", 0.7105, 0.348, 0.1308], ["O", 0.5274, 0.4866, 0.6877], ["O", 0.0588, 0.0199, 0.6412], ["O", 0.9254, 0.6225, 0.9753], ["O", 0.0379, 0.6033, 0.4534]]}, "structure_after_r2scan": {"lattice_angstrom": [[11.06, -0.201, -0.216], [-0.201, 11.034, -0.45], [-0.216, -0.45, 10.89]], "sites_fractional": [["O", 0.7913, 0.3845, 0.425], ["Nb", 0.6895, 0.8058, 0.702], ["O", 0.1171, 0.7601, 0.6947], ["O", 0.3397, 0.3037, 0.6362], ["Tb", 0.0809, 0.5547, 0.0502], ["O", 0.9468, 0.2514, 0.585], ["O", 0.1333, 0.5624, 0.8052], ["Tb", 0.2787, 0.4183, 0.359], ["O", 0.8354, 0.913, 0.2011], ["O", 0.1586, 0.7333, 0.966], ["O", 0.4721, 0.4024, 0.9417], ["O", 0.4556, 0.2035, 0.1369], ["O", 0.5455, 0.2424, 0.4398], ["O", 0.9732, 0.3852, 0.9752], ["Nb", 0.643, 0.7485, 0.3496], ["Nb", 0.9493, 0.899, 0.3525], ["O", 0.2947, 0.8803, 0.7857], ["O", 0.7252, 0.1621, 0.3049], ["Tb", 0.9284, 0.3713, 0.767], ["O", 0.395, 0.6363, 0.8976], ["O", 0.2688, 0.0257, 0.3061], ["O", 0.476, 0.0256, 0.5029], ["Tb", 0.9545, 0.7332, 0.8228], ["Tb", 0.4624, 0.9913, 0.7058], ["Nb", 0.4984, 0.3249, 0.5979], ["O", 0.1232, 0.2997, 0.7819], ["O", 0.9026, 0.5213, 0.1767], ["O", 0.6408, 0.7661, 0.1904], ["O", 0.6881, 0.9177, 0.4382], ["O", 0.6718, 0.9792, 0.7244], ["O", 0.2721, 0.7892, 0.2781], ["O", 0.986, 0.1586, 0.1006], ["Tb", 0.4532, 0.6377, 0.5541], ["Nb", 0.8888, 0.0148, 0.0784], ["O", 0.2064, 0.2933, 0.1769], ["Tb", 0.5951, 0.5594, 0.8808], ["O", 0.7453, 0.4074, 0.8667], ["O", 0.7538, 0.0505, 0.9966], ["Tb", 0.6061, 0.3703, 0.2986], ["Tb", 0.8335, 0.5833, 0.4746], ["O", 0.6766, 0.6903, 0.5566], ["O", 0.7374, 0.1471, 0.5347], ["O", 0.4266, 0.4332, 0.2133], ["O", 0.3621, 0.9124, 0.0517], ["Tb", 0.176, 0.8812, 0.1191], ["O", 0.3107, 0.2086, 0.9423], ["O", 0.2021, 0.0756, 0.0814], ["O", 0.2967, 0.607, 0.6819], ["Tb", 0.8288, 0.7073, 0.1338], ["Nb", 0.1189, 0.5763, 0.607], ["Tb", 0.1515, 0.2062, 0.5985], ["O", 0.3105, 0.8626, 0.5257], ["O", 0.4804, 0.7636, 0.3977], ["Tb", 0.8565, 0.0484, 0.658], ["O", 0.9944, 0.2229, 0.332], ["Nb", 0.2678, 0.7171, 0.8344], ["Tb", 0.291, 0.4315, 0.7983], ["O", 0.4984, 0.0683, 0.9028], ["Nb", 0.3758, 0.3505, 0.0629], ["O", 0.2345, 0.4267, 0.997], ["Nb", 0.6213, 0.0694, 0.4082], ["Nb", 0.184, 0.9136, 0.63], ["O", 0.2556, 0.611, 0.4612], ["O", 0.0845, 0.8505, 0.45], ["Tb", 0.6753, 0.1968, 0.8875], ["Nb", 0.1435, 0.1552, 0.2539], ["O", 0.9141, 0.0331, 0.4458], ["Nb", 0.15, 0.6849, 0.3401], ["Nb", 0.8098, 0.436, 0.0451], ["Nb", 0.8578, 0.2297, 0.4279], ["O", 0.1701, 0.5442, 0.2394], ["O", 0.2169, 0.2308, 0.4014], ["O", 0.9429, 0.5573, 0.6592], ["O", 0.9672, 0.8968, 0.9795], ["Nb", 0.3867, 0.0737, 0.0272], ["O", 0.5126, 0.7915, 0.6982], ["O", 0.8395, 0.7509, 0.3602], ["Tb", 0.1122, 0.2367, 0.9724], ["O", 0.8606, 0.8407, 0.6803], ["O", 0.2782, 0.0624, 0.6572], ["O", 0.0461, 0.9919, 0.2404], ["O", 0.0373, 0.7435, 0.212], ["Nb", 0.3818, 0.9231, 0.3702], ["O", 0.8556, 0.1882, 0.8098], ["O", 0.7252, 0.717, 0.8364], ["O", 0.6942, 0.5607, 0.057], ["O", 0.6636, 0.5741, 0.3403], ["O", 0.5637, 0.221, 0.707], ["O", 0.1477, 0.4193, 0.566], ["O", 0.4576, 0.4482, 0.4591], ["O", 0.5113, 0.9812, 0.2794], ["O", 0.7107, 0.3153, 0.0993], ["O", 0.5292, 0.4805, 0.6904], ["O", 0.057, 0.0208, 0.6492], ["O", 0.9133, 0.6195, 0.9667], ["O", 0.0302, 0.6163, 0.4539]]}, "run_times": ["r²SCAN and HSE06 on the channel's crystal in our DFT code (4 atoms): 11 s on 16 vCPUs (Intel Xeon).", "melt and quench of the insulator on the channel with PET-MAD, 10 runs (279 atoms): 774 to 1,708 s each on 16 vCPUs (AMD EPYC).", "r²SCAN relaxation of the stack in our DFT code, 10 runs (369 atoms): 522 to 1,020 s each on 16 vCPUs (Intel Xeon).", "melt, quench and vibrations of the glass with PET-MAD, on its energy's gradient, 6 runs (96 atoms): 2,737 to 3,184 s each on 4 vCPUs (AMD EPYC).", "r²SCAN relaxation of the glass in our DFT code, 6 runs (96 atoms): 169 to 529 s each on 16 vCPUs (AMD EPYC, Intel Xeon).", "levels of the glass in our DFT code, once with HSE06 and twice with dielectric-dependent PBE0, 6 runs (96 atoms): 212 to 301 s each on 16 vCPUs (AMD EPYC)."]}